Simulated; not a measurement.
{"formula": "VCo2Pt3", "space_group": "Cmmm", "property": "electric field gradients and quadrupole couplings", "method": {"name": "r²SCAN", "program": "dft", "known_error": "These runs use the DFT code's usual PAW data, as the ground state did."}, "notes": ["The gradients are for atoms at rest. Vzz is the tensor's principal value of largest size. A coupling is the size of eQVzz/h, for the isotope's tabulated quadrupole moment Q (Stone, IAEA, INDC(NDS)-0833, 2021). A site's number counts its element's sites in the structure's order.", "Spin–orbit coupling is left out, which can move the gradients at and beside Pt. In our tests it moved some heavy elements' by next to nothing, and Bi's in Bi₂Se₃ by over half.", "The gradients are those of the magnetic state, whose order, uneven filling of the orbitals or slight distortion can give a site a gradient or an asymmetry that the structure's symmetry forbids. Where it makes a site's atoms differ, the largest is given. An NQR line leaves out the hyperfine field of that order, which would split it.", "The remaining notes are on the crystal's structure and ground state.", "r²SCAN puts the magnetic metals Cr, Fe and Co too low in energy beside many of their compounds, so one that has been made can seem unstable, most of all where that element is among its competing phases.", "r²SCAN can give a metal moments that are too large, or that the real one lacks, and can choose the wrong order."], "caution": "Some of these results are doubtful; see the notes after them.", "values": {"sites": {"V": {"Vzz_1e21_V_per_m2": -2.13, "asymmetry": 0.49, "isotope": "51V", "quadrupole_coupling_size_MHz": 2.68, "highest_NQR_line_MHz": 0.561}, "Co1": {"Vzz_1e21_V_per_m2": -3.53, "asymmetry": 0.12, "isotope": "59Co", "quadrupole_coupling_size_MHz": 35.9, "highest_NQR_line_MHz": 7.67}, "Co2": {"Vzz_1e21_V_per_m2": -4.68, "asymmetry": 0.63, "isotope": "59Co", "quadrupole_coupling_size_MHz": 47.5, "highest_NQR_line_MHz": 9.76}, "Co3": {"Vzz_1e21_V_per_m2": -5.11, "asymmetry": 0.39, "isotope": "59Co", "quadrupole_coupling_size_MHz": 51.9, "highest_NQR_line_MHz": 10.9}, "Pt1": {"Vzz_1e21_V_per_m2": 6.54, "asymmetry": 0.06, "Vzz_axis": "along c"}, "Pt2": {"Vzz_1e21_V_per_m2": 7.2, "asymmetry": 0.31, "Vzz_axis": "at 47° to its shortest bond (to V)"}}}, "structure": {"cell": {"a": 3.818, "b": 11.445, "c": 7.523}, "sites": [["V", "4i", 0, 0.3404, 0], ["Co", "2a", 0, 0, 0], ["Co", "2d", 0, 0, 0.5], ["Co", "4j", 0, 0.328, 0.5], ["Pt", "4l", 0, 0.5, 0.2559], ["Pt", "8n", 0, 0.1664, 0.2454]], "relaxed_in": "r²SCAN", "starting_structure": "a calculated one from the Alexandria database"}, "ground_state": {"method": "r²SCAN", "program": "dft", "energy_above_hull_meV_per_atom": 50, "magnetic_order": "ferrimagnetic"}, "notes_on_the_results": {"notes": ["The gradient at Pt1 and Pt2 is what is left of large parts that cancel.", "At V, Co1, Co2 and Co3, a coarser mesh of k-points may change the gradient by up to a quarter, or by 0.04 × 10²¹ V/m² where it is small.", "We haven't compared a gradient at Pt1 and Pt2 with measurement, so the known error doesn't cover it."]}, "run_times": {"this_property": ["r²SCAN single point with electric field gradients (12 atoms, 1,152 k-points, spin-polarised): 1.8 min on 16 vCPUs (Intel Xeon).", "r²SCAN single point with electric field gradients on a coarser k-mesh as a check (12 atoms, 540 k-points, spin-polarised): 8.2 min on 4 vCPUs (Intel Xeon).", "Together these used 62 vCPU-minutes."]}}